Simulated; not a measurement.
{"formula": "Ca2CeZrN4", "space_group": "P2/m", "property": "effective masses", "method": {"name": "r²SCAN without spin–orbit coupling or phonons, as the bare bands' conductivity masses, averaged over each edge's carriers at 300 K", "program": "The DFT code and BoltzTraP2 26.3.1", "known_error": "We have no test on f bands, whose masses depend strongly on the functional."}, "notes": ["A carrier's mass is the harmonic mean over directions.", "The distance to the next band is the least at one k-point, among the states within 0.1 eV of the edge.", "Coordinates of k are in the reciprocal axes of the conventional cell.", "The remaining notes are on the crystal's structure and ground state.", "The gap in r²SCAN is typically 20 to 30% too narrow, by our tests."], "caution": "Some of these results are doubtful; see the notes after them.", "structure": {"cell": {"a": 5.967, "b": 3.433, "c": 5.973, "beta": 109.27}, "sites": [["Ca", "1a", 0, 0, 0], ["Ca", "1e", 0.5, 0.5, 0], ["Ce", "1f", 0, 0.5, 0.5], ["Zr", "1g", 0.5, 0, 0.5], ["N", "2m", 0.2546, 0, 0.7179], ["N", "2n", 0.2701, 0.5, 0.282]], "relaxed_in": "r²SCAN", "starting_structure": "a calculated one from the Alexandria database"}, "values": {"electron_mass_mₑ": 0.53, "electron_masses_by_direction_mₑ": {"at 2° from [10−1]": 3.8, "across that direction": 0.37}, "electron_density_of_states_mass_mₑ": 0.78, "effective_density_of_conduction_states_at_300_K_per_cm3": 1.7e+19, "conduction_bottom_at": "Γ", "distance_to_the_next_conduction_band_eV": 0.0, "hole_mass_mₑ": 0.69, "hole_masses_by_direction_mₑ": {"at 2° from a": 0.41, "along b": 0.75, "at 2° from the normal to the ab plane": 1.7}, "hole_density_of_states_mass_mₑ": 0.75, "effective_density_of_valence_states_at_300_K_per_cm3": 1.6e+19, "valence_top_at": "zone-boundary point k = (0.5, 0.5, −0.5)", "distance_to_the_next_valence_band_eV": 0.24}, "ground_state": {"method": "r²SCAN", "program": "dft", "energy_above_hull_meV_per_atom": 22, "magnetic_order": "none"}, "notes_on_the_results": {"notes": ["The conduction band may be cerium's 4f, which r²SCAN misplaces."]}, "run_times": {"this_property": ["r²SCAN single point with band energies (8 atoms, 80 k-points, bands at 126 k-points): 17 s on 4 vCPUs (Intel Xeon).", "r²SCAN single point with band energies, 4 runs (8 atoms, 80 k-points): from 5 s (bands at 282 k-points) to 11 s (bands at 320 k-points) on 16 vCPUs (Intel Xeon), summing to 31 s.", "BoltzTraP2, band interpolation and Boltzmann transport (8 atoms, 5 bands, 630 irreducible k-points): 8 s on 4 vCPUs (Intel Xeon).", "Together these used 9.9 vCPU-minutes."]}}